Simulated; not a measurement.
{"formula": "CaLa3Co", "space_group": "C2/m", "property": "electric field gradients and quadrupole couplings", "method": {"name": "r²SCAN", "program": "dft", "known_error": "In our tests on 74 crystals, none a known magnet or with a U, 83 quadrupole couplings lay typically 10% from the measured ones, but small ones can be far off, and in four salts with nearly degenerate d orbitals Fe's Mössbauer splittings were mostly 1.6 to 3 times too large."}, "notes": ["The gradients are for atoms at rest. Vzz is the tensor's principal value of largest size. A coupling is the size of eQVzz/h, for the isotope's tabulated quadrupole moment Q (Stone, IAEA, INDC(NDS)-0833, 2021). A site's number counts its element's sites in the structure's order.", "The gradients are those of the magnetic state, whose order, uneven filling of the orbitals or slight distortion can give a site a gradient or an asymmetry that the structure's symmetry forbids. Where it makes a site's atoms differ, the largest is given. An NQR line leaves out the hyperfine field of that order, which would split it.", "The remaining notes are on the crystal's structure and ground state.", "r²SCAN puts the magnetic metals Cr, Fe and Co too low in energy beside many of their compounds, so one that has been made can seem unstable, most of all where that element is among its competing phases."], "caution": "Some of these results are doubtful; see the notes after them.", "structure": {"cell": {"a": 12.487, "b": 5.968, "c": 10.622, "beta": 116.22}, "sites": [["Ca", "4i", 0.121, 0, 0.4325], ["La", "4i", 0.151, 0, 0.9551], ["La", "4i", 0.3823, 0, 0.3299], ["La", "4i", 0.3941, 0, 0.8192], ["Co", "4i", 0.3884, 0, 0.0908]], "relaxed_in": "r²SCAN", "starting_structure": "a calculated one from the Alexandria database"}, "values": {"sites": {"Ca": {"Vzz_1e21_V_per_m2": 0.83, "asymmetry": 0.07, "isotope": "43Ca", "quadrupole_coupling_size_MHz": 0.814, "highest_NQR_line_MHz": 0.174}, "La1": {"Vzz_1e21_V_per_m2": -16.0, "asymmetry": 0.09, "isotope": "139La", "quadrupole_coupling_size_MHz": 79.7, "highest_NQR_line_MHz": 17.1}, "La2": {"Vzz_1e21_V_per_m2": 10.2, "asymmetry": 0.68, "isotope": "139La", "quadrupole_coupling_size_MHz": 50.9, "highest_NQR_line_MHz": 10.4}, "La3": {"Vzz_1e21_V_per_m2": 9.81, "asymmetry": 0.03, "isotope": "139La", "quadrupole_coupling_size_MHz": 48.9, "highest_NQR_line_MHz": 10.5}, "Co": {"Vzz_1e21_V_per_m2": -10.4, "asymmetry": 0.67, "Vzz_axis": "along b", "isotope": "59Co", "quadrupole_coupling_size_MHz": 105, "highest_NQR_line_MHz": 21.5}}}, "ground_state": {"method": "r²SCAN", "program": "dft", "energy_above_hull_meV_per_atom": 83, "magnetic_order": "ferromagnetic"}, "notes_on_the_results": {"notes": ["By Löwdin's projections, Co's d orbitals hold 7.98 electrons, and dxy + dx²−y² − (dxz + dyz)/2 − dz² is −0.08, with z along the axis of Vzz. These counts move charge from anions to cations, so they compare only between sites with like neighbours, and to about 0.03 electron. A positive imbalance makes Vzz more positive, but uneven p orbitals, which aren't counted, often outweigh it.", "At Ca, La1, La2 and La3, a coarser mesh of k-points may change the gradient by up to a quarter, or by 0.04 × 10²¹ V/m² where it is small.", "The remaining notes are on the crystal's structure and ground state.", "DFT often gives a metal weak moments that the real one lacks, so this one's may not be real."]}, "run_times": {"this_property": ["r²SCAN single point with electric field gradients, 2 runs (10 atoms, spin-polarised): 2.3 min (576 k-points) and 4.7 min (1,176 k-points) on 16 vCPUs (Intel Xeon).", "r²SCAN single point (10 atoms, 288 k-points, spin-polarised): 1.8 min on 16 vCPUs (Intel Xeon).", "Together these used 2.3 vCPU-hours."]}}